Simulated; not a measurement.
{"formula": "InAl3P4", "space_group": "P-43m", "property": "a dopant's or impurity's charge states, levels and formation energy", "of": {"defect": "Ta on In's site"}, "series": ["Guests on In's site in InAl3P4 (P-43m)", "Ta on In's site in different crystals"], "results": {"r²SCAN": {"method": {"name": "r²SCAN supercell at one k-point, searched from several starting structures in PBEsol, corrected for its size, and set against HSE06's band edges, with the energies of the states that are stable or nearly so from a larger supercell of 96 atoms", "program": "VASP 6.6.1 for the supercells and the alignment of the band edges, and our DFT code for the host's permittivities, gap in HSE06 and competing phases, with our own scripts for the search, the relaxations and the size correction", "known_error": "As it's run here, against 33 measured levels of 4d and 5d metals on a site (21 in Si or Ge), this method was 0.18 eV off on average, or 14% of the gap (35% at worst), and mostly too high, where guessing mid-gap is 26% off. Any that it didn't find in the gap (5) count as at its edge. That passed our mark. The tests of the method as it's run here weren't blind: the calculation, and our rules for which values count, were refined after results on those cases had been seen, though nothing was fitted to them. Formation energies were checked only for 8 interstitial 3d metals in Si, and were 0.43 eV (16%) from measured ones on average, and mostly too low.", "formation_energies": "They are VASP's, all lowered by 0.01 eV, which is our DFT code's difference from it on single points at a charge of +1, each with its own elements. That is because VASP's PAW files here are lighter."}, "values": {"host_band_gap_in_HSE06_eV": 2.4, "stable_charges": [2, 1, 0], "transition_levels": [{"charges": "+2/+1", "above_valence_band_eV": 0.75, "below_conduction_band_eV": 1.65}, {"charges": "+1/0", "above_valence_band_eV": 1.3, "below_conduction_band_eV": 1.1}], "formation_energy_with_fermi_level_at_valence_band_top_eV": {"+2": 1.03, "+1": 1.79, "0": 3.09, "-1": 5.61, "-2": 8.56}, "formation_energy_with_fermi_level_in_mid_gap_eV": 2.99, "growth_for_these_energies": {"favours_the_defect": "most", "chemical_potentials_from_elements_at_0_K_eV": {"Ta": -1.29, "In": 0.0}, "in_equilibrium_with": ["the phases into which the crystal would decompose, in its place", "solid InP from the Materials Project", "solid TaP from the Materials Project"]}, "unpaired_electrons": {"+2": 0, "+1": 1, "0": 2}, "capture_of_a_carrier": {"charge_before": 0, "captures": "hole", "zero_phonon_line_eV": 1.3, "relaxation_energy_eV": 0.16, "mean_phonon_energy_meV": 45, "huang_rhys_factor": 3.6, "classical_barrier_to_nonradiative_capture_eV": 2.04, "emission_peak_if_radiative_eV": 1.14, "emission_width_at_300_K_eV": 0.24}}, "bader_charges": {"method": "Bader's partition of r²SCAN's density in our DFT code, on VASP's structures and spins, in units of e. They are usually much smaller than formal charges.", "by_the_cell's_charge": {"+2": {"guest": 1.76, "atom_that_it_replaces": 0.95, "nearest_neighbours": [{"element": "P", "count": 4, "mean_charge": -1.76, "in_the_perfect_crystal": -1.89}]}, "+1": {"guest": 1.61, "atom_that_it_replaces": 0.95, "nearest_neighbours": [{"element": "P", "count": 4, "mean_charge": -1.88, "in_the_perfect_crystal": -1.89}]}, "0": {"guest": 1.41, "atom_that_it_replaces": 0.95, "nearest_neighbours": [{"element": "P", "count": 4, "mean_charge": -1.97, "in_the_perfect_crystal": -1.89}]}}}, "second_code": {"method": "Our DFT code repeated the stable states in r²SCAN as single points on VASP's structures and spins, with its own PAW files and its own energies of the elements. It then searched each for a lower electronic state, with the spin free and the atoms held. The structures, the band edges, any change in a larger supercell and any hydrogen-like estimate are taken from the first calculation, so those aren't checked.", "levels_above_valence_band": {"(+2/+1)": {"VASP_eV": 0.75, "dft_eV": 0.75, "difference_as_percent_of_the_gap": 0.0}, "(+1/0)": {"VASP_eV": 1.3, "dft_eV": 1.3, "difference_as_percent_of_the_gap": -0.2}}, "formation_energy_from_the_elements_in_mid_gap": {"VASP_eV": 1.71, "dft_eV": 1.7, "difference_as_percent": -0.6}, "search_by_charge": {"+2": "It found no state more than 0.05 eV lower.", "+1": "It found no state more than 0.05 eV lower.", "0": "It found no state more than 0.05 eV lower."}}, "g0w0": {"method": "Our DFT code ran G₀W₀ from r²SCAN, without spin–orbit coupling, on the host's own cell, with a k-mesh of 3×3×3, and on the defect's closed shells, with the supercell's 48 sites and one k-point. A closed shell's quasiparticle gives the level with the atoms held, and our own code corrects that for the cell's size, taking its charge as a point. VASP's energy of the relaxation that follows is added where an electron leaves, and subtracted where one arrives. A level that takes several electrons at once is the mean of its steps. These levels weren't converged in the cell's size or checked against measurements, and a d or f level can depend strongly on the functional from which G₀W₀ starts.", "host's_gap_eV": 2.68, "levels": {"(+2/+1)": {"r²SCAN's_level_as_percent_of_HSE06's_gap": 31, "G₀W₀'s_level_above_its_valence_band_eV": 0.9, "as_percent_of_its_gap": 34, "steps": [{"from_charge": 2, "to_charge": 1, "G₀W₀'s_level_with_the_atoms_held_eV": 1.03, "r²SCAN's_relaxation_energy_eV": 0.14, "change_in_a_larger_supercell_eV": 0.02}]}}}}, "HSE06": {"method": {"name": "HSE06 supercell at one k-point, with the atoms relaxed from where r²SCAN left them after a search in PBEsol, and corrected for its size, with r²SCAN's changes of energy in a larger supercell of 96 atoms", "program": "Our DFT code, after the semilocal runs in VASP 6.6.1, with our own scripts for the search, the relaxations and the size correction", "known_error": "As it's run here, against 33 measured levels of 4d and 5d metals on a site (21 in Si or Ge), this method was 0.12 eV off on average, or 10% of the gap (32% at worst), and mostly too high, where guessing mid-gap is 26% off. Any that it didn't find in the gap (6) count as at its edge. That passed our mark. The tests of the method as it's run here weren't blind: the calculation, and our rules for which values count, were refined after results on those cases had been seen, though nothing was fitted to them."}, "values": {"host_band_gap_eV": 2.4, "stable_charges": [2, 1, 0], "transition_levels": [{"charges": "+2/+1", "above_valence_band_eV": 0.64, "below_conduction_band_eV": 1.77}, {"charges": "+1/0", "above_valence_band_eV": 1.25, "below_conduction_band_eV": 1.15}], "capture_of_a_carrier": {"charge_before": 0, "captures": "hole", "zero_phonon_line_eV": 1.25, "relaxation_energy_eV": 0.16, "mean_phonon_energy_meV": 44, "huang_rhys_factor": 3.5, "classical_barrier_to_nonradiative_capture_eV": 1.94, "emission_peak_if_radiative_eV": 1.1, "emission_width_at_300_K_eV": 0.23}}}, "DD-RSH-CAM": {"method": {"name": "DD-RSH-CAM supercell at one k-point, with the atoms relaxed from where r²SCAN left them after a search in PBEsol, and corrected for its size, with r²SCAN's changes of energy in a larger supercell of 96 atoms", "program": "Our DFT code, after the semilocal runs in VASP 6.6.1, with our own scripts for the search, the relaxations and the size correction", "known_error": "As it's run here, against 31 measured levels of 4d and 5d metals on a site (21 in Si or Ge), this method was 0.17 eV off on average, or 13% of the gap (32% at worst), and mostly too high, where guessing mid-gap is 25% off. Any that it didn't find in the gap (6) count as at its edge. That passed our mark. It gave no value for 2 more. The tests of the method as it's run here weren't blind: the calculation, and our rules for which values count, were refined after results on those cases had been seen, though nothing was fitted to them."}, "values": {"host_band_gap_eV": 2.55, "stable_charges": [2, 1, 0, -1], "transition_levels": [{"charges": "+2/+1", "above_valence_band_eV": 0.7, "below_conduction_band_eV": 1.85}, {"charges": "+1/0", "above_valence_band_eV": 1.3, "below_conduction_band_eV": 1.25}, {"charges": "0/-1", "above_valence_band_eV": 2.54, "below_conduction_band_eV": 0.01}], "capture_of_a_carrier": {"charge_before": 0, "captures": "hole", "zero_phonon_line_eV": 1.3, "relaxation_energy_eV": 0.16, "mean_phonon_energy_meV": 45, "huang_rhys_factor": 3.5, "classical_barrier_to_nonradiative_capture_eV": 2.05, "emission_peak_if_radiative_eV": 1.14, "emission_width_at_300_K_eV": 0.24}}}}, "agreement": "The functionals r²SCAN, HSE06 and DD-RSH-CAM agree that this defect can turn positive (a donor level), but not on whether it can also turn negative (an acceptor level): in r²SCAN and HSE06 it is stable at a charge of +2, +1 and 0; in DD-RSH-CAM at +2, +1, 0 and −1. A level counts here however deep it is, and needn't dope the crystal. Of the levels that can be compared, (+2/+1) differs most: r²SCAN, HSE06 and DD-RSH-CAM put it 31%, 27% and 27% of the way up their gaps, and differ by 4% of the gap. These results aren't independent: the hybrids start from r²SCAN's structures and spins, or from each other's, and try no other charge, and r²SCAN takes HSE06's band edges.", "formation_energy_from_the_elements_in_mid_gap": {"about": "The guest comes from its element at 0 K, and any atom that it replaces returns to its own, so no compound limits their chemical potentials. The Fermi level is in the middle of HSE06's gap, and each method has its own lowest charge there. The elements have r²SCAN's structures and magnetic orders in each method, but for weak moments and moves worth under 0.05 eV, and any change that r²SCAN found in a larger supercell is added in each. Unless it's noted otherwise, the r²SCAN and rev-vdW-DF2 values are VASP's, shifted by our DFT code's difference from it on single points in r²SCAN. The HSE06 value comes from the same code and supercells as its levels, with no dispersion forces. The rev-vdW-DF2 value comes from single points in VASP on r²SCAN's structures and spins, at each charge within 0.5 eV of the lowest in r²SCAN. HSE06's and rev-vdW-DF2's formation energies haven't been checked against measurements. HSE06's value rests on elemental Ta, and a hybrid is poorly suited to a metal with partly filled d bands.", "r²SCAN": {"program": "VASP, shifted towards our DFT code", "charge": 1, "energy_eV": 1.7}, "HSE06": {"program": "our DFT code", "charge": 1, "energy_eV": 1.7, "by_charge_with_fermi_level_at_valence_band_top_eV": {"+2": -0.14, "+1": 0.5, "0": 1.75}}, "rev-vdW-DF2": {"program": "VASP, shifted towards our DFT code", "charge": 1, "energy_eV": 1.78}, "agreement": {"on_the_sign": "they agree", "spread_eV": 0.08, "spread_as_percent_of_the_mean_size": 5}}, "explaining_quantities": {"about": "These are for the first supercell, and the charges that came out stable, except those whose energy is only an estimate. Each functional relaxes from the last one's structure, and stops once it's predicted to gain under 8 meV more (16 in r²SCAN, after its first step), so distances may be a few hundredths of an Å off its own minimum, or still the last one's. One k-point can split bonds that should be equal, by as much as 6% for a soft centre in a narrow gap, and so a splitting of that size doesn't show a real distortion. A guest's move off its site may be false too. Orbitals are Kohn–Sham ones at the supercell's one k-point, which misses the band edges, and count from that functional's own valence-band top with no correction for the cell's charge, so they aren't transition levels. The nearest atoms needn't all be bonded.", "host_band_edges_on_r²SCAN's_structure_with_the_mean_potentials_aligned": {"r²SCAN": {"valence_band_top_eV": 0.0, "conduction_band_bottom_eV": 2.06}, "HSE06": {"valence_band_top_eV": -0.28, "conduction_band_bottom_eV": 2.12}}, "host_static_permittivity_in_r²SCAN_principal_values": [10.2, 10.2, 10.2], "r²SCAN": {"moments_and_shares": "within VASP's atomic spheres", "nearest_atoms_of_the_replaced_atom_Å": {"P": [2.52, 2.52, 2.52, 2.52]}, "by_charge": {"+2": {"nearest_atoms_Å": {"P": [2.42, 2.42, 2.42, 2.42]}, "guest_off_its_site_Å": 0.02, "largest_move_of_a_host_atom_Å": 0.11, "the_cell's_moment_μB": 0, "highest_filled_orbital": {"eV": -0.54, "percent_on_the_guest": 1}, "lowest_empty_orbital": {"eV": 0.99, "percent_on_the_guest": 78}}, "+1": {"nearest_atoms_Å": {"P": [2.45, 2.45, 2.45, 2.45]}, "guest_off_its_site_Å": 0.01, "largest_move_of_a_host_atom_Å": 0.09, "the_cell's_moment_μB": 1, "moment_on_the_guest_μB": 0.63, "highest_filled_orbital": {"eV": 0.77, "percent_on_the_guest": 77}, "lowest_empty_orbital": {"eV": 1.24, "percent_on_the_guest": 79}}, "0": {"nearest_atoms_Å": {"P": [2.47, 2.47, 2.47, 2.47]}, "guest_off_its_site_Å": 0.0, "largest_move_of_a_host_atom_Å": 0.06, "the_cell's_moment_μB": 2, "moment_on_the_guest_μB": 1.17, "highest_filled_orbital": {"eV": 1.16, "percent_on_the_guest": 80}, "lowest_empty_orbital": {"eV": 2.17, "percent_on_the_guest": 52}}}}, "HSE06": {"moments_and_shares": "Hirshfeld's and Voronoi's, in our DFT code", "nearest_atoms_of_the_replaced_atom_Å": {"P": [2.52, 2.52, 2.52, 2.52]}, "by_charge": {"+2": {"nearest_atoms_Å": {"P": [2.39, 2.39, 2.39, 2.4]}, "guest_off_its_site_Å": 0.03, "largest_move_of_a_host_atom_Å": 0.15, "the_cell's_moment_μB": 0, "highest_filled_orbital": {"eV": -0.58, "percent_on_the_guest": 0}, "lowest_empty_orbital": {"eV": 1.48, "percent_on_the_guest": 50}}, "+1": {"nearest_atoms_Å": {"P": [2.42, 2.42, 2.42, 2.43]}, "guest_off_its_site_Å": 0.02, "largest_move_of_a_host_atom_Å": 0.11, "the_cell's_moment_μB": 1, "moment_on_the_guest_μB": 0.71, "highest_filled_orbital": {"eV": 0.65, "percent_on_the_guest": 51}, "lowest_empty_orbital": {"eV": 1.78, "percent_on_the_guest": 52}}, "0": {"nearest_atoms_Å": {"P": [2.44, 2.44, 2.45, 2.45]}, "guest_off_its_site_Å": 0.01, "largest_move_of_a_host_atom_Å": 0.08, "the_cell's_moment_μB": 2, "moment_on_the_guest_μB": 1.37, "highest_filled_orbital": {"eV": 1.09, "percent_on_the_guest": 54}, "lowest_empty_orbital": {"eV": 2.54, "percent_on_the_guest": 21}}}}, "DD-RSH-CAM": {"moments_and_shares": "Hirshfeld's and Voronoi's, in our DFT code", "nearest_atoms_of_the_replaced_atom_Å": {"P": [2.52, 2.52, 2.52, 2.52]}, "by_charge": {"+2": {"nearest_atoms_Å": {"P": [2.4, 2.4, 2.4, 2.41]}, "guest_off_its_site_Å": 0.02, "largest_move_of_a_host_atom_Å": 0.14, "the_cell's_moment_μB": 0, "highest_filled_orbital": {"eV": -0.58, "percent_on_the_guest": 0}, "lowest_empty_orbital": {"eV": 1.68, "percent_on_the_guest": 50}}, "+1": {"nearest_atoms_Å": {"P": [2.42, 2.42, 2.42, 2.42]}, "guest_off_its_site_Å": 0.02, "largest_move_of_a_host_atom_Å": 0.12, "the_cell's_moment_μB": 1, "moment_on_the_guest_μB": 0.72, "highest_filled_orbital": {"eV": 0.57, "percent_on_the_guest": 50}, "lowest_empty_orbital": {"eV": 1.96, "percent_on_the_guest": 50}}, "0": {"nearest_atoms_Å": {"P": [2.44, 2.44, 2.45, 2.45]}, "guest_off_its_site_Å": 0.01, "largest_move_of_a_host_atom_Å": 0.08, "the_cell's_moment_μB": 2, "moment_on_the_guest_μB": 1.38, "highest_filled_orbital": {"eV": 0.98, "percent_on_the_guest": 53}, "lowest_empty_orbital": {"eV": 2.71, "percent_on_the_guest": 20}}, "-1": {"nearest_atoms_Å": {"P": [2.45, 2.45, 2.45, 2.45]}, "guest_off_its_site_Å": 0.04, "largest_move_of_a_host_atom_Å": 0.09, "the_cell's_moment_μB": 3, "moment_on_the_guest_μB": 1.66, "highest_filled_orbital": {"eV": 2.11, "percent_on_the_guest": 24}, "lowest_empty_orbital": {"eV": 2.85, "percent_on_the_guest": 15}}}}}, "structure": {"host": {"relaxed_in": "r²SCAN", "relaxed_by": "our DFT code", "cell": {"a": 5.579}, "sites": [["In", "1a", 0, 0, 0], ["Al", "3c", 0, 0.5, 0.5], ["P", "4e", 0.261, 0.261, 0.261]], "starting_structure": "an ordered model of a disordered alloy, made by putting other elements into a structure from the Materials Project or the Crystallography Open Database and relaxing it with the learned potential PET-OMat"}, "defect_in_r²SCAN": {"supercell_vectors_Å": [[-5.579, -5.579, 5.579], [-5.579, 5.579, 5.579], [-5.579, 0.0, -11.159]], "the_16_nearest_atoms_from_the_guest_by_charge_Å": {"+2": [["P", 1.4, 1.4, 1.4], ["P", 1.4, -1.4, -1.4], ["P", -1.4, -1.4, 1.39], ["P", -1.4, 1.39, -1.4], ["Al", 0.06, -2.8, 2.8], ["Al", 2.8, -2.81, 0.06], ["Al", -0.07, -2.8, -2.81], ["Al", -2.8, -2.81, -0.07], ["Al", -0.05, 2.81, 2.82], ["Al", 2.82, -0.06, 2.8], ["Al", -2.81, 0.06, 2.81], ["Al", 2.82, 2.81, -0.05], ["Al", -2.82, 2.81, 0.05], ["Al", 0.05, 2.8, -2.83], ["Al", 2.81, 0.06, -2.82], ["Al", -2.82, -0.06, -2.82]], "+1": [["P", 1.42, 1.43, 1.38], ["P", -1.42, 1.43, -1.39], ["P", 1.42, -1.44, -1.39], ["P", -1.42, -1.44, 1.39], ["Al", 2.8, -0.03, 2.78], ["Al", -2.79, 0.03, 2.79], ["Al", -2.79, -0.03, -2.79], ["Al", 0.04, -2.8, 2.79], ["Al", -0.04, -2.79, -2.79], ["Al", 2.79, 0.03, -2.8], ["Al", -0.02, 2.79, 2.8], ["Al", 0.02, 2.79, -2.8], ["Al", -2.8, -2.81, -0.04], ["Al", 2.81, -2.81, 0.03], ["Al", -2.82, 2.81, 0.03], ["Al", 2.82, 2.81, -0.04]], "0": [["P", 1.42, 1.42, 1.42], ["P", -1.43, 1.42, -1.42], ["P", 1.43, -1.43, -1.42], ["P", -1.43, -1.42, 1.43], ["Al", -0.01, -2.79, -2.79], ["Al", 0.01, -2.79, 2.79], ["Al", 0.0, 2.79, -2.79], ["Al", -0.01, 2.79, 2.79], ["Al", 2.79, -2.79, 0.01], ["Al", -2.79, -2.79, -0.01], ["Al", 2.79, -0.01, 2.79], ["Al", -2.79, -0.01, -2.79], ["Al", 2.79, 0.01, -2.79], ["Al", 2.79, 2.79, -0.01], ["Al", -2.79, 2.79, 0.01], ["Al", -2.79, 0.01, 2.8]]}}}, "notes": {"on all the methods": ["Charges from +2 to −2 were calculated, in a supercell of 48 atoms whose images lie 9.7 Å apart. There, at one mean-value k-point, away from Γ, VASP relaxed 35 defect structures with PBEsol, and then, with r²SCAN, the best at each charge that the defect held. A relaxation stops, often at its first step in the second functional, once it is predicted to gain under 4 meV more in the first or 8 meV in the second (16 after its first step), and that gain is counted. One that runs out of steps may have up to 50 meV left. The size correction (after Kumagai and Oba) uses a static permittivity of 10.2. Of the structures in PBEsol, 16 began from random distortions, at charges of +2, +1, 0 and −1. Where PBEsol left other forms near the best there, the lowest few were relaxed in r²SCAN too. That stage found no clearly lower state that is counted.", "Only the nearest neighbours are listed, so longer bonds may be left out.", "Every value leaves out spin–orbit coupling, which in r²SCAN narrows the host's gap by 0.04 eV (2%). It is strong in the 5d shell of Ta, so any level or spin that involves that shell is less sure.", "The host was relaxed with its symmetry kept. On a coarser k-mesh that both codes took, VASP's gap with the supercell's PAW files differs from our DFT code's in HSE06 by +0.001 eV (+0.1%), and in DD-RSH-CAM by +0.004 eV (+0.1%).", "DD-RSH-CAM's share of exact exchange comes from the electronic permittivity in r²SCAN, and wasn't made self-consistent. Fitted to the screening in the random-phase approximation on r²SCAN's bands, its inverse range is 1.23 Å⁻¹.", "The search can still miss a lower structure. In 91 settled defects of a random sample, twelve further random starting structures at each charge that they held lowered the least energy at some Fermi level by over 0.1 eV in 11, in r²SCAN's first supercell. The median of those falls was 0.4 eV (17% of the gap), and the largest 1.9 eV. Counting unstable charges too, 27 of 424 states fell by over 0.1 eV. This record's values include no such further random structures.", "To scale any error here, 0.1 eV is 4.2% of this crystal's gap in HSE06. The tests and other runs of ours that the methods' notes cite mostly used earlier builds of the programs."], "on r²SCAN": ["Aligned by the mean electrostatic potential, HSE06's valence-band top lies 0.28 eV below r²SCAN's, and its conduction-band bottom 0.06 eV above r²SCAN's, whose gap is 2.06 eV with the supercell's settings. Unless it is said below, a deep level stays put while those edges move, so its depth changes by that edge's shift.", "With r²SCAN, VASP also relaxed the states that are stable or nearly so in a larger supercell, of 96 atoms whose images lie 13.7 Å apart, and corrected them likewise. That changed their energies by −0.03 eV at +2, −0.02 eV at +1, −0.03 eV at 0 and −0.05 eV at −1. The results include those changes, while the structures and the relaxation that follows a capture are the first cell's. Any other charge takes the change of the nearest one that was repeated. Counting from the valence-band top, the first cell alone gave (+2/+1) at 0.74 eV; (+1/0) at 1.31 eV.", "No negative state was found to be stable in the gap (though the crossing (0/−1) lies only 0.12 eV inside the conduction band).", "At a charge of +2, it has 4 P at 2.42 Å, where In had 4 P at 2.52 Å. At a charge of +1, with one unpaired electron and 82% of the atoms' spin on one Ta, it has 4 P at 2.45 Å, where In had 4 P at 2.52 Å. At a charge of 0, with two unpaired electrons and 81% of the atoms' spin on one Ta, it has 4 P at 2.47 Å, where In had 4 P at 2.52 Å.", "These energies put the crystal 12 meV per atom above its competing phases of other formulas, which is within the functional's error, so it is taken as level with them, which narrows the chemical potentials' range or fixes them.", "At a charge of 0 the defect can capture a hole from the valence-band top, which frees 1.30 eV. The atoms then move, by 0.9 amu^½ Å in mass-weighted distance, and give 0.16 eV to phonons, so the emission peaks at 1.14 eV. Of that relaxation, 0.06 eV is the correction for the cell's size, mostly for the ions' polarisation beyond it. The motion and its forces are only those within the cell. By the forces that set off that motion, the phonons' mean energy is 45 meV, and so the Huang–Rhys factor is 3.6. That makes the band 0.20 eV wide at half its height in the cold, and 0.24 eV at 300 K. The two states' parabolas cross 2.0 eV up, which is the classical barrier to capture without light. Any error in HSE06's gap passes into these energies. Stiff modes rule the phonons' mean energy, so the Huang–Rhys factor is a lower bound. This isn't the light of a transition within Ta's own d or f shells, which wasn't calculated. In our tests of an earlier version of this method in GaN, emission peaks were 0.15 to 0.9 eV too low, or 4 to 26% of its gap.", "Where Ta has a partly filled d or f shell, its levels are less sure, since r²SCAN misplaces such a shell.", "HSE06 often makes so wide a gap too narrow, by a few tenths of an eV or, in the widest, by over 2 eV, so levels may lie further from one edge or both than is given, and one just inside the true gap may be missed. The edges' error also passes into the formation energies of charged states, and of those with a shallow or localised carrier.", "The chemical potentials rest on energies at 0 K in r²SCAN, by our DFT code, of the elements, the host and any competing phases, each relaxed within its symmetry and searched for lower magnetic states in small cells. Those phases were picked from lists of known and predicted crystals by earlier calculations and learned potentials' estimates, so one may have been missed. Unmeasured cells that seem to be only the host with a little of the guest weren't counted.", "The formation energy depends only on the difference between the two chemical potentials, and other pairs may give the same."], "on HSE06": ["Our DFT code then relaxed the perfect cell and five of the defect's structures in HSE06, on the same lattice. The perfect cell's atoms moved by up to 0.01 Å, which gained 0.00 eV, and the defect's structures were given the same moves beforehand. The valence-band top and the gap of 2.40 eV are HSE06's by our DFT code for the crystal's own cell, whose atoms were relaxed likewise, but on a k-mesh and with its symmetry kept. That hardly changed the gap.", "At each structure's end our DFT code searched for a lower electronic state, with the net spin free. The atoms were held in that search, so it can miss a state that is lower only once they have moved. For the states that count it found none more than 0.03 eV lower.", "With r²SCAN, VASP also relaxed the states that are stable or nearly so in a larger supercell, of 96 atoms whose images lie 13.7 Å apart, and corrected them likewise. That changed their energies by −0.03 eV at +2, −0.02 eV at +1, −0.03 eV at 0 and −0.05 eV at −1. HSE06 wasn't run in that cell, and its energies at those charges are given the same changes. Any other charge takes the change of the nearest one that was repeated.", "As the Fermi level rises through the gap, the defect's charge goes from +2 to +1, then 0. (+2/+1) lies 0.64 eV above the valence-band top and 1.77 eV below the conduction-band bottom. (+1/0) lies 1.25 eV above the valence-band top and 1.15 eV below the conduction-band bottom. No negative state was found to be stable in the gap (though the crossing (0/−1) lies only 0.06 eV inside the conduction band).", "Counting from the valence-band top, the study from r²SCAN's energies, in the same gap, has (+2/+1) at 0.75 eV; (+1/0) at 1.30 eV.", "At a charge of +2, it has 4 P at 2.39 Å, where In had 4 P at 2.52 Å. At a charge of +1, with one unpaired electron and 71% of the atoms' spin on one Ta, it has 4 P at 2.42 Å, where In had 4 P at 2.52 Å. At a charge of 0, with two unpaired electrons and 68% of the atoms' spin on one Ta, it has 4 P at 2.45 Å, where In had 4 P at 2.52 Å.", "The defect's own relaxation in HSE06 gained 0.01 eV at +2, 0.01 eV at +1, 0.01 eV at 0, 0.01 eV at −1 and 0.01 eV at −2.", "At a charge of 0 the defect can capture a hole from the valence-band top, which frees 1.25 eV. The atoms then move, by 1.0 amu^½ Å in mass-weighted distance, and give 0.16 eV to phonons, so the emission peaks at 1.10 eV. Of that relaxation, 0.06 eV is the correction for the cell's size, mostly for the ions' polarisation beyond it. The motion and its forces are only those within the cell. By the forces that set off that motion, the phonons' mean energy is 44 meV, and so the Huang–Rhys factor is 3.5. That makes the band 0.19 eV wide at half its height in the cold, and 0.23 eV at 300 K. The two states' parabolas cross 1.9 eV up, which is the classical barrier to capture without light. Any error in HSE06's gap passes into these energies. Stiff modes rule the phonons' mean energy, so the Huang–Rhys factor is a lower bound. This isn't the light of a transition within Ta's own d or f shells, which wasn't calculated. This hybrid's light, as it's calculated here, wasn't checked against measurement.", "Where Ta has a partly filled d or f shell, its levels are less sure, since its starting structures and spins come from semilocal functionals, and a hybrid too can misplace such a shell.", "HSE06 often makes so wide a gap too narrow, by a few tenths of an eV or, in the widest, by over 2 eV, so levels may lie further from one edge or both than is given, and one just inside the true gap may be missed."], "on DD-RSH-CAM": ["Our DFT code then relaxed the perfect cell and five of the defect's structures in DD-RSH-CAM, on the same lattice. The perfect cell's atoms hardly moved. The valence-band top and the gap of 2.55 eV are DD-RSH-CAM's by our DFT code for the crystal's own cell, whose atoms were relaxed likewise, but on a k-mesh and with its symmetry kept. That hardly changed the gap. DD-RSH-CAM's share of exact exchange falls from 100% at short range to 13% at long range, which is the inverse of the crystal's electronic permittivity, and is half way between at 0.4 Å.", "At each structure's end our DFT code searched for a lower electronic state, with the net spin free. The atoms were held in that search, so it can miss a state that is lower only once they have moved. For the states that count it found none more than 0.03 eV lower.", "With r²SCAN, VASP also relaxed the states that are stable or nearly so in a larger supercell, of 96 atoms whose images lie 13.7 Å apart, and corrected them likewise. That changed their energies by −0.03 eV at +2, −0.02 eV at +1, −0.03 eV at 0 and −0.05 eV at −1. DD-RSH-CAM wasn't run in that cell, and its energies at those charges are given the same changes. Any other charge takes the change of the nearest one that was repeated.", "As the Fermi level rises through the gap, the defect's charge goes from +2 to +1, then 0, then −1. (+2/+1) lies 0.70 eV above the valence-band top and 1.85 eV below the conduction-band bottom. (+1/0) lies 1.30 eV above the valence-band top and 1.25 eV below the conduction-band bottom. (0/−1) lies 2.54 eV above the valence-band top and 0.01 eV below the conduction-band bottom.", "Counting from the valence-band top, the study from r²SCAN's energies, in HSE06's gap of 2.4 eV, has (+2/+1) at 0.75 eV; (+1/0) at 1.30 eV. That puts (+2/+1) 1.65 eV and (+1/0) 1.10 eV below HSE06's conduction-band bottom.", "At a charge of +2, it has 4 P at 2.40 Å, where In had 4 P at 2.52 Å. At a charge of +1, with one unpaired electron and 72% of the atoms' spin on one Ta, it has 4 P at 2.42 Å, where In had 4 P at 2.52 Å. At a charge of 0, with two unpaired electrons and 69% of the atoms' spin on one Ta, it has 4 P at 2.44 Å, where In had 4 P at 2.52 Å. At a charge of −1, with three unpaired electrons and 55% of the atoms' spin on one Ta, it has 4 P at 2.45 Å, where In had 4 P at 2.52 Å.", "The defect's own relaxation in DD-RSH-CAM gained 0.01 eV at +2, 0.01 eV at +1, 0.01 eV at 0, 0.01 eV at −1 and 0.01 eV at −2.", "At a charge of 0 the defect can capture a hole from the valence-band top, which frees 1.30 eV. The atoms then move, by 1.0 amu^½ Å in mass-weighted distance, and give 0.16 eV to phonons, so the emission peaks at 1.14 eV. Of that relaxation, 0.06 eV is the correction for the cell's size, mostly for the ions' polarisation beyond it. The motion and its forces are only those within the cell. By the forces that set off that motion, the phonons' mean energy is 45 meV, and so the Huang–Rhys factor is 3.5. That makes the band 0.20 eV wide at half its height in the cold, and 0.24 eV at 300 K. The two states' parabolas cross 2.0 eV up, which is the classical barrier to capture without light. Any error in DD-RSH-CAM's gap passes into these energies. Stiff modes rule the phonons' mean energy, so the Huang–Rhys factor is a lower bound. This isn't the light of a transition within Ta's own d or f shells, which wasn't calculated. This hybrid's light, as it's calculated here, wasn't checked against measurement.", "Where Ta has a partly filled d or f shell, its levels are less sure, since its starting structures and spins come from semilocal functionals, and a hybrid too can misplace such a shell.", "The level (0/−1) lies so near the conduction-band bottom that the charge −1 may not be stable."]}, "run_times": ["HSE06 single point, with a search for lower states, in our DFT code, 2 runs (48 atoms): 54 to 774 s each on 8 vCPUs (AMD EPYC, Intel Xeon).", "HSE06 relaxation, with a search for lower states, in our DFT code, 6 runs (48 atoms): 34 to 565 s each on 8 vCPUs (AMD EPYC, Intel Xeon).", "HSE06 band edges of the host in our DFT code, 2 runs (8 atoms): 5 to 9 s each on 16 vCPUs (AMD EPYC).", "HSE06 relaxation of the host's own cell in our DFT code (8 atoms): 13 s on 8 vCPUs (AMD EPYC).", "DD-RSH-CAM single point, with a search for lower states, in our DFT code, 2 runs (48 atoms): 67 to 762 s each on 8 vCPUs (AMD EPYC, Intel Xeon).", "DD-RSH-CAM relaxation, with a search for lower states, in our DFT code, 6 runs (48 atoms): 33 to 502 s each on 8 vCPUs (AMD EPYC, Intel Xeon).", "DD-RSH-CAM band edges of the host in our DFT code, 2 runs (8 atoms): 6 to 10 s each on 16 vCPUs (AMD EPYC).", "DD-RSH-CAM relaxation of the host's own cell in our DFT code (8 atoms): 36 s on 8 vCPUs (Intel Xeon).", "HSE06 single point of a reference in our DFT code, 2 runs (1 atoms): 13 to 15 s each on 8 vCPUs (AMD EPYC).", "r²SCAN single point, with a search for lower states, in our DFT code, 4 runs (48 atoms): 22 to 124 s each on 8 vCPUs (AMD EPYC, Intel Xeon).", "r²SCAN single point of a reference in our DFT code, 2 runs (1 atoms): 4 to 5 s each on 8 vCPUs (AMD EPYC, Intel Xeon).", "G₀W₀ of the host in our DFT code (8 atoms): 8 s on 16 vCPUs (Intel Xeon).", "G₀W₀ of a doped supercell in our DFT code (48 atoms): 32 s on 16 vCPUs (AMD EPYC)."]}